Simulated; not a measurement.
{"formula": "Fr2MnCl4", "space_group": "I4/mmm", "property": "magnetocrystalline anisotropy and orbital moments", "method": {"name": "r²SCAN with spin–orbit coupling, in the projected form, by second variation", "program": "dft", "known_error": "On insulators with first-row d³ or high-spin d⁵ ions in our tests, it missed the measured anisotropy by up to 0.35 meV per magnetic atom. On eight of those in the DFT code, second variation missed by up to 0.13 meV, which was half of that crystal's measured value, and gave the wrong sign for one with a tiny anisotropy. r²SCAN has no unique form for spins that can tilt. On 60 random magnets with small cells, in the DFT code but with older PAW data and coarser k-meshes, the spin–orbit part in its multicollinear form, which we trust less, differed from the projected form's by a median of 21%, and had the other sign for 6. In the projected form, second variation came within 10% of self-consistent runs for 56 of the 58 of those that had both."}, "notes": ["In the calculated order, spins are opposed in all of the Mn–Mn pairs at 5.15 Å and in none at 7.28 Å. The real crystal's pattern can be another.", "Spin–orbit coupling is added to the collinear state by second variation. In r²SCAN the spin moments within atomic spheres are Mn ±4.43 μB. This calculation leaves out the U, so its moments and gap differ from the ground state's. Without spin–orbit coupling, and on a rough k-mesh, the gap is about 3.7 eV.", "With so heavy an element, second variation can be a third off a self-consistent result.", "The anisotropy is for 0 K, and includes the dipolar energy. We haven't tested the orbital moments against measurements.", "The remaining notes are on the crystal's structure and ground state.", "Nearly all the compounds of Fr from which the hull is built are copies of like elements' compounds, so a missing competing phase is likelier than usual.", "In our tests on five chlorides and bromides, the gap in r²SCAN with a U was up to 1.5 eV too narrow.", "r²SCAN+U+rVV10 can choose the wrong magnetic order, or give one to a crystal that really has none."], "structure": {"cell": {"a": 5.149, "c": 17.108}, "sites": [["Fr", "4e", 0, 0, 0.3547], ["Mn", "2a", 0, 0, 0], ["Cl", "4c", 0, 0.5, 0], ["Cl", "4e", 0, 0, 0.1474]], "relaxed_in": "r²SCAN+U+rVV10 (U = 1.7 eV on Mn)", "starting_structure": "a guess, made by putting other elements into another crystal's structure, with its cell estimated from like compounds, by learned potentials and a fit to DFT's volumes"}, "values": {"anisotropy_constant_MJ_per_m3": 0.022, "anisotropy_energy_meV_per_magnetic_atom": 0.031, "easy_axis": "c", "direction_is_clear_of_the_known_error": false, "orbital_moments_μB": {"spins along c": {"Mn": 0.005}, "spins along [110]": {"Mn": 0.005}}}, "ground_state": {"method": "r²SCAN+U+rVV10", "program": "dft", "energy_above_hull_meV_per_atom": 2, "magnetic_order": "antiferromagnetic"}, "notes_on_the_results": {"notes": ["The easiest direction comes out as c. Spins along [110] cost 0.0306 meV per magnetic atom more, and along [1 −1 0], the hardest, 0.0312. The barrier between the first two is K = 0.0216 MJ/m³. K is less than semilocal functionals usually miss by in an insulator, so which direction is easier isn't settled. The order has less symmetry than the crystal, and this is for the domain whose spins are reversed by the shortest step along [1 −1 1] and kept by that along [111].", "In meV per magnetic atom, the energy along [110] less that along c is made of +0.0097 from spin–orbit coupling in second variation and +0.0209 from the dipolar fields between the atoms (without a sample's shape). Half the change in each element's spin–orbit energy is Fr +0.0113, Mn +0.0088, Cl −0.0113. That splits what two elements cause together equally between them, and would add up to the first part if second order were exact.", "Orbital moments are means over a site's atoms, projected on orthogonalised (Löwdin) atomic orbitals, in second variation, and positive where parallel to the atom's spin.", "The dipolar part is summed over the spin density of the run without spin–orbit coupling. It leaves out each atom's field on itself, taking an atom to be all the points that lie nearest to it. With touching spheres as the atoms, it would be +0.0203 meV per magnetic atom, in place of +0.0209.", "In its projected form, r²SCAN sees the spin density only along the direction that is being tested, so a tilt of the spins away from that direction has no exchange field.", "The finest k-mesh has 192 points, with a smearing of 0.05 eV. The directions are compared by their free energies at that smearing. The PAW data and the cutoff, of 528 eV, are the defaults of the DFT code."]}, "run_times": {"this_property": ["r²SCAN single point (14 atoms, 24 k-points, spin-polarised): 10 s on 4 vCPUs (Intel Xeon).", "NumPy and SciPy, dipolar sum over the spin density: 8 s on 4 vCPUs (Intel Xeon).", "r²SCAN single point with force-theorem magnetic anisotropy, continued from the converged state, 2 runs (14 atoms, 24 k-points, spin-polarised): 46 s and 1.9 min (192-point k-mesh for the non-self-consistent bands) on 4 vCPUs (Intel Xeon).", "Together these used 12 vCPU-minutes."]}}